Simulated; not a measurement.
{"formula": "Nb7Fe3B8", "space_group": "P6/mmm", "property": "Bader charges", "method": {"name": "r²SCAN, with Bader's analysis of the density", "program": "our DFT code", "known_error": "In our tests on over 100 crystals, our DFT code's and VASP's mean charges of an element differed by 0.01 e in the median, and by about 0.3 e at most, in perchlorates, where our DFT code's match a calculation with all the electrons."}, "notes": ["Sites are numbered by element in the order of the structure's list, and are given only where an element's atoms differ by 0.05 e or more.", "A Bader charge is not an oxidation state: in a salt it's usually smaller, and in an alloy it also counts how the atoms share the space.", "Our own script averages the atoms' charges, and gives any maximum of the density on a bond between two like atoms of a non-metal or metalloid to those atoms.", "Electrons between the atoms, as in an electride, count as an atom's unless the density has a maximum there.", "The remaining notes are on the crystal's structure and ground state.", "r²SCAN puts the magnetic metals Cr, Fe and Co too low in energy beside many of their compounds, so one that has been made can seem unstable, most of all where that element is among its competing phases.", "r²SCAN can give a metal moments that are too large, or that the real one lacks, and can choose the wrong order."], "caution": "The crystal's structure or ground state is in some doubt; see the notes after the results.", "values": {"mean_charges_e": {"Nb": 1.28, "Fe": -0.08, "B": -1.09}, "charges_of_unlike_sites_e": {"Nb1": 1.48, "Nb2": 1.25, "B1": -1.45, "B2": -0.97}, "mean_basin_volumes_Å3": {"Nb": 12.2, "Fe": 11.9, "B": 9.7}}, "structure": {"cell": {"a": 8.36, "c": 3.282}, "sites": [["Nb", "1a", 0, 0, 0], ["Nb", "6l", 0.2119, 0.4238, 0], ["Fe", "3g", 0.5, 0, 0.5], ["B", "2d", "1/3", "2/3", 0.5], ["B", "6k", 0.2173, 0, 0.5]], "relaxed_in": "r²SCAN", "starting_structure": "a calculated one from the Open Quantum Materials Database"}, "ground_state": {"method": "r²SCAN", "program": "our DFT code", "energy_above_hull_meV_per_atom": 6, "magnetic_order": "ferrimagnetic"}, "notes_on_the_results": {"notes": ["The remaining notes are on the crystal's structure and ground state.", "A non-collinear magnetic order, of which none was calculated, is likely to be lower."]}, "run_times": {"this_property": ["Our DFT code, r²SCAN single point with Bader charges (18 atoms, 540 k-points, spin-polarised): 57 s on 16 vCPUs (AMD EPYC)."]}}